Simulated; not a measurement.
{"formula": "Na3EuF6", "space_group": "R-3", "property": "orbital make-up of the electronic states", "method": {"name": "r²SCAN, with Löwdin's projections of the states", "program": "our DFT code", "known_error": "In our tests on 61 crystals, our DFT code and VASP agreed within 0.05 eV on a centre and 1 point on a share nine times in ten, but another choice of orbitals often changes a share by 10 to 60% of itself, and typically moves a centre by 0.1 eV, or by 0.3 for an early metal's d and 0.7 for a metal's p."}, "notes": ["Our DFT code projects the states on free atoms' orbitals, made orthogonal by Löwdin's method, and our own script averages over energy, so counts and shares are approximate.", "A shell's centre is the mean energy of the middle 80% of its filled states, over all its element's atoms, and its marks are the means around their 10% and 90% points. Its count includes its share of the bonds, so a formally empty shell has one too.", "What a shell has below the lowest energy that is counted, as in the 2s bands of N, O and F, is left out, so its count can be short.", "Energies are from the valence-band top, and states are counted down to −12 eV. A shell may have gaps between its marks, so its centre is a mean and needn't be a level. Weight in a distant band can pull a mark far out, and the centre too.", "The shares of the highest filled and the lowest empty state are means over any states that are degenerate with them. Those within 0.3 eV can differ, since a flatter band nearby can outweigh that state.", "The rest of the states lies in shells that aren't named, such as most elements' outer s, or in no orbital, as between the atoms. Most metals' empty p shells aren't projected on, so their neighbours' counts and shares take in part of that weight.", "The d shell of Eu is wide enough to take in part of the neighbours' states, so its weight in the filled states can be too high.", "These states are calculated without spin–orbit coupling, which would split Eu 4f.", "The remaining notes are on the crystal's structure and ground state.", "r²SCAN puts Eu's filled 4f levels too high, which narrows the gap of a compound of divalent Eu or closes it, and its volume can be 5% too small. It also binds trivalent Eu too weakly, by about 0.6 eV for each Eu atom beyond its usual error, in our test against measurement.", "Beside the open 4f shell of trivalent Ce, Eu or Yb, the gap in r²SCAN usually opens at the 4f levels, and was 4 to 8 times too narrow in our tests on five oxides.", "r²SCAN can choose the wrong magnetic order, or give one to a crystal that really has none."], "caution": "The crystal's structure or ground state is in some doubt; see the notes after the results.", "structure": {"cell": {"a": 5.71, "c": 16.254}, "sites": [["Na", "3a", 0, 0, 0], ["Na", "6c", 0, 0, 0.3017], ["Eu", "3b", 0, 0, 0.5], ["F", "18f", 0.0192, 0.3036, 0.5909]], "relaxed_in": "r²SCAN", "starting_structure": "a calculated one, made by putting other elements into a structure from the Materials Project or the Crystallography Open Database and relaxing it with the learned potential PET-OMat"}, "values": {"filled_shells": {"Eu 5d": {"electrons_per_atom": 1.0, "centre_eV": -3.13, "lower_mark_eV": -3.5, "upper_mark_eV": -2.6}, "Eu 4f": {"electrons_per_atom": 6.1, "centre_eV": -0.63, "lower_mark_eV": -2.0, "upper_mark_eV": 0.0}, "F 2p": {"electrons_per_atom": 5.7, "centre_eV": -2.51, "lower_mark_eV": -3.3, "upper_mark_eV": -2.0}}, "shares_within_0.3_eV_of_the_valence_band_top_percent": {"Eu 4f": 88, "F 2p": 10, "the rest": 1}, "shares_within_0.3_eV_of_the_conduction_band_bottom_percent": {"Eu 4f": 91, "F 2p": 8, "the rest": 1}, "shares_of_the_highest_filled_state_percent": {"Eu 4f": 86, "F 2p": 13, "the rest": 1}, "shares_of_the_lowest_empty_state_percent": {"Eu 4f": 92, "F 2p": 7, "the rest": 1}, "other_spins_edge_below_the_valence_band_top_eV": 1.87, "other_spins_edge_above_the_conduction_band_bottom_eV": 3.73, "top_and_bottom_have_opposite_spins": false}, "ground_state": {"method": "r²SCAN", "program": "our DFT code", "energy_above_hull_meV_per_atom": 74, "magnetic_order": "ferromagnetic", "kind_of_order_is_decided_in_this_method": false}, "notes_on_the_results": {"notes": ["The remaining notes are on the crystal's structure and ground state.", "Its Eu has a moment of about 6 μB, which marks it as trivalent, or nearly so. The real trivalent ion has no moment in its ground state, since its orbital moment, which is left out here, cancels its spin. r²SCAN also puts its one empty majority-spin 4f level at or just above the Fermi level, which closes any real gap or makes it far too narrow.", "The magnetic order is undecided, since the lowest states are too close to rank with confidence.", "A distortion to a lower symmetry strains the crystal by up to 0.7% and shifts atoms by up to 0.02 Å, which is averaged out in the structure that is given."]}, "run_times": {"this_property": ["Our DFT code, r²SCAN single point with density of states (10 atoms, 252 k-points, 1,560-point k-mesh for the density of states, spin-polarised): 3.0 min on 16 vCPUs (Intel Xeon)."]}}